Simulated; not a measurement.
{"formula": "NaAg2(HF2)F2", "space_group": "Fmm2", "property": "spin–orbit splittings at the band edges", "method": {"name": "r²SCAN with spin–orbit coupling", "program": "dft", "known_error": "In our tests on 11 semiconductors with no atom heavier than tellurium, r²SCAN's split-off energies were typically 5% under the measured ones (in Carrier and Wei, arXiv:cond-mat/0403409), while its gaps are usually too narrow, and its spin splittings have had only one test against measurement (Sakano et al., arXiv:1205.3005)."}, "notes": ["The bands, and so the gap, were made self-consistent with spin–orbit coupling, with no atom moved.", "Coordinates of k are in the reciprocal axes of the conventional cell.", "The remaining notes are on the crystal's structure and ground state.", "r²SCAN puts Cu's and Ag's filled d levels too high, so such a compound's gap is typically 1 to 2 eV too narrow, and can close."], "values": {"r²SCAN_gap_without_the_coupling_eV": 1.22, "r²SCAN_gap_with_the_coupling_eV": 1.16, "valence_top_at": "zone-boundary point k = (0, 0, 1)", "conduction_bottom_at": "Γ", "valence_spin_splitting_meV": 0, "valence_spin_splitting_coefficient_α_eV_Å": "under 0.05", "conduction_spin_splitting_meV": 0, "conduction_spin_splitting_coefficient_α_eV_Å": "under 0.05"}, "structure": {"cell": {"a": 5.882, "b": 10.647, "c": 7.286}, "sites": [["Na", "4a", 0, 0, 0], ["Ag", "8b", 0.25, 0.25, 0.2349], ["H", "4a", 0, 0, 0.677], ["F", "8c", 0, 0.2063, 0.9838], ["F", "8d", 0.1928, 0, 0.6917]], "relaxed_in": "r²SCAN", "starting_structure": "a calculated one from the Alexandria database"}, "ground_state": {"method": "r²SCAN", "program": "dft", "energy_above_hull_meV_per_atom": 70, "magnetic_order": "none"}, "notes_on_the_results": {"notes": ["Without the coupling, neither edge is a threefold level that lies clear of the other bands, so no split-off energy is given.", "Spins at the valence edge: the band's two branches lie within 1 meV of each other. Near the zone-boundary point k = (0, 0, 1) they have no splitting that is linear in k, or one with a coefficient under 0.05 eV Å. The fit gives about 0.020, which is too small to be resolved here.", "Spins at the conduction edge: the band's two branches lie within 1 meV of each other. Near Γ they have no splitting that is linear in k, or one with a coefficient under 0.05 eV Å. The fit gives about 0.005, which is too small to be resolved here."]}, "run_times": {"this_property": ["r²SCAN+SOC single point with band energies (8 atoms, 96 k-points, with a search for the band edges over many further k-points): 8 s on 16 vCPUs (AMD EPYC)."]}}